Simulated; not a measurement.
{"formula": "FeRh6B3", "space_group": "Cm", "property": "magnetic ground state among collinear orders", "method": {"name": "r²SCAN", "program": "dft", "known_error": "On metals of V to Ni other than oxides and halides in our tests, it told rightly whether a magnet has a net moment or is an antiferromagnet in 82 of 96, made strong magnets' net moments 14% too large on average, and gave moments to 13 of 22 that have no magnetic order. Its competing phases and elements may have used any of our builds. Put on one zero, their energies agreed within 0.13 meV per atom in nine of ten, but about one magnetic run in fifty ended in another state."}, "notes": ["The moments are spins alone, and a site's is that within a sphere whose radius is about 0.4 of its atom's shortest bond.", "A label such as Rh1 counts that element's sites, in the structure's order.", "Moments that are too large can reverse the polarisation's sign, as they do in iron.", "r²SCAN puts the magnetic metals Cr, Fe and Co too low in energy beside many of their compounds, so one that has been made can seem unstable, most of all where that element is among its competing phases.", "In our tests r²SCAN made most magnetic metals' net moments too large, a few by over half. A weak moment can be several times too large, and even a large one may not be real."], "caution": "Some of these results are doubtful; see the notes after them.", "values": {"magnetic_order": "ferromagnetic", "kind_of_order_is_decided_in_this_method": true, "net_moment_μB_per_formula_unit": 4.89, "magnetisation_T": 0.5, "site_moments_μB": {"Fe": 3.08, "Rh1": 0.32, "Rh2": 0.42, "Rh3": 0.31, "Rh4": 0.21, "Rh5": 0.24, "Rh6": 0.36, "Rh7": 0.3, "Rh8": 0.2, "Rh9": 0.38, "B2": -0.07, "B3": -0.04}, "spin_polarisation_at_fermi_level_percent": -28, "list_of_orders": [{"order": "parallel spins", "energy_meV_per_magnetic_atom": 0}, {"order": "spins opposed in none of the Fe–Fe pairs at 2.66 Å, none at 4.75 Å, none at 4.79 Å and half at 6.54 Å", "energy_meV_per_magnetic_atom": 19.6}, {"order": "spins opposed in none of the Fe–Fe pairs at 2.66 Å, none at 4.75 Å, none at 4.79 Å and all at 6.54 Å", "energy_meV_per_magnetic_atom": 38}, {"order": "spins opposed in none of the Fe–Fe pairs at 2.66 Å, none at 4.75 Å, all at 4.79 Å and half at 6.54 Å", "energy_meV_per_magnetic_atom": 57}, {"order": "spins opposed in all of the Fe–Fe pairs at 2.66 Å, none at 4.75 Å, none at 4.79 Å and half at 6.54 Å", "energy_meV_per_magnetic_atom": 134}]}, "measured": ["Measured on FeRh6B3 (alloy, P63mc): saturation moment per atom 0.36 μB (magnetisation measurement)."], "structure": {"cell": {"a": 12.899, "b": 7.45, "c": 4.749, "beta": 90.16}, "sites": [["Fe", "4b", 0, 0.1782, 0], ["Rh", "2a", 0.061, 0, 0.4881], ["Rh", "2a", 0.1763, 0, 0.9716], ["Rh", "2a", 0.2714, 0, 0.4767], ["Rh", "2a", 0.3973, 0, 0.0049], ["Rh", "2a", 0.6016, 0, 0.8228], ["Rh", "2a", 0.8585, 0, 0.2965], ["Rh", "4b", 0.1656, 0.3124, 0.3073], ["Rh", "4b", 0.2941, 0.312, 0.8212], ["Rh", "4b", 0.4604, 0.1909, 0.494], ["B", "2a", 0.5396, 0, 0.2299], ["B", "2a", 0.9117, 0, 0.7085], ["B", "4b", 0.1369, 0.2221, 0.7115], ["B", "4b", 0.3254, 0.2146, 0.2269]], "relaxed_in": "r²SCAN", "starting_structure": "a calculated one from the Materials Project"}, "ground_state": {"method": "r²SCAN", "program": "dft", "energy_above_hull_meV_per_atom": 40}, "notes_on_the_results": {"notes": ["By their coarse meshes of k-points, the list's energies can be several meV off.", "The polarisation is averaged over about 0.1 eV, and is negative since it favours the minority spin.", "This is the lowest state found from 15 collinear starts. The list's distances and energies, per Fe, are from rougher runs with fewer k-points, on the structure relaxed from parallel spins. With the two compared states relaxed and with the full k-points, the best other state of short period (spins opposed in none of the pairs at 2.66 Å, none at 4.75 Å, none at 4.79 Å and all at 6.54 Å) lies 37 meV per Fe higher. An order that turns over less often, as with two layers up and two down, or unevenly, as with one spin in four, lies closer to parallel spins, at +19.0 meV per Fe with the full k-points, but isn't counted as the best other state. The list leaves out further states, from +68 up."]}}